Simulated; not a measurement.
{"formula": "MgZr4SnC2", "space_group": "P-6m2", "property": "Mössbauer parameters", "of": {"nucleus": "119Sn"}, "method": {"name": "r²SCAN", "program": "dft", "known_error": "In our tests its isomer shifts missed 27 measured ones by 0.12 mm/s on average, and its splittings were typically a quarter off, and too large for tin(II)."}, "notes": ["The parameters are for atoms at rest. Velocities are for the γ ray of 23.87 keV. The splitting has the sign of eQVzz, for the excited level's tabulated quadrupole moment Q of −132 mb (Stone, IAEA, INDC(NDS)-0833, 2021).", "The isomer shift is against CaSnO₃ or SnO₂, from the density at the nucleus by a straight line that is fitted to the measured shifts of 27 sites. How well it ranks similar crystals hasn't been tested.", "Spin–orbit coupling is left out, which can move the gradients at and beside Sn. In our tests it moved some heavy elements' by next to nothing, and Bi's in Bi₂Se₃ by over half."], "values": {"sites": {"Sn": {"isomer_shift_mm_per_s": 2.09, "quadrupole_splitting_mm_per_s": 2.7, "Vzz_1e21_V_per_m2": -32.5, "asymmetry": 0, "Vzz_axis": "along c"}}}, "structure": {"cell": {"a": 3.358, "c": 15.267}, "sites": [["Mg", "1a", 0, 0, 0], ["Zr", "2g", 0, 0, 0.3405], ["Zr", "2h", "1/3", "2/3", 0.1777], ["Sn", "1d", "1/3", "2/3", 0.5], ["C", "2i", "2/3", "1/3", 0.2585]], "relaxed_in": "r²SCAN", "starting_structure": "a calculated one from the Open Quantum Materials Database"}, "ground_state": {"method": "r²SCAN", "program": "dft", "energy_above_hull_meV_per_atom": 45, "magnetic_order": "none"}, "notes_on_the_results": {"notes": ["By Löwdin's projections, Sn's valence shell holds 1.46 s and 2.86 p electrons, of which the p orbital along the axis of Vzz holds 1.23 electrons, and the two across it 0.82 each on average. These counts move charge from anions to cations, so they compare only between sites with like neighbours, and to about 0.03 electron. In our tests such counts followed large changes of a gradient, but not always those of about 10%. In a few test crystals an s electron was worth about +3.6 mm/s of shift, and a p electron −0.4."]}, "run_times": {"this_property": ["r²SCAN single point with electric field gradients (8 atoms, 3,456 k-points): 16 s on 16 vCPUs (AMD EPYC).", "r²SCAN single point with electric field gradients (8 atoms, 1,805 k-points): 24 s on 4 vCPUs (AMD EPYC).", "r²SCAN single point (8 atoms, 900 k-points): 23 s on 4 vCPUs (AMD EPYC).", "Together these used 7.4 vCPU-minutes."]}}